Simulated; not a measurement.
{"formula": "C14H9NOS", "space_group": "P2_1", "property": "effective masses", "method": {"name": "r²SCAN+rVV10 without spin–orbit coupling or phonons, as the bare bands' conductivity masses, averaged over each edge's carriers at 300 K", "program": "The DFT code and BoltzTraP2 26.3.1"}, "notes": ["A carrier's mass is the harmonic mean over directions.", "The distance to the next band is the least at one k-point, among the states within 0.1 eV of the edge.", "A density-of-states mass gives the effective density of states at 300 K, and can lie under the conductivity mass where a band isn't parabolic.", "Values are capped at 50 mₑ. A heavier mass is only rough, and the interpolation's noise can make it far too light.", "Coordinates of k are in the reciprocal axes of the conventional cell.", "The remaining notes are on the crystal's structure and ground state.", "In a crystal of molecules, the gap in r²SCAN+rVV10 was typically 35 to 45% narrower than by G₀W₀ in our tests."], "values": {"electron_mass_mₑ": 12, "electron_masses_by_direction_mₑ": {"along a": 7.5, "along b": 9.8, "normal to the ab plane": "over 50"}, "electron_density_of_states_mass_mₑ": 7.1, "effective_density_of_conduction_states_at_300_K_per_cm3": 4.8e+20, "conduction_bottom_at": "zone-boundary point k = (0.5, 0, −0.5)", "distance_to_the_next_conduction_band_eV": 0.0, "hole_mass_mₑ": 15, "hole_masses_by_direction_mₑ": {"along b": 8.2, "at 3° from a": 15, "at 3° from the normal to the ab plane": "over 50"}, "hole_density_of_states_mass_mₑ": 9.2, "effective_density_of_valence_states_at_300_K_per_cm3": 7e+20, "valence_top_at": "Γ", "distance_to_the_next_valence_band_eV": 0.0}, "structure": {"cell": {"a": 7.477, "b": 7.291, "c": 10.582, "beta": 107.21}, "sites": [["C", "2a", 0.015, 0, 0.2234], ["C", "2a", 0.0361, 0.8835, 0.0154], ["C", "2a", 0.066, 0.4098, 0.8967], ["C", "2a", 0.101, 0.52, 0.6847], ["C", "2a", 0.1458, 0.5578, 0.3381], ["C", "2a", 0.1703, 0.6447, 0.4595], ["C", "2a", 0.1982, 0.0655, 0.2531], ["C", "2a", 0.2202, 0.9493, 0.0462], ["C", "2a", 0.2873, 0.5673, 0.2775], ["C", "2a", 0.3015, 0.0417, 0.1652], ["C", "2a", 0.3253, 0.9178, 0.956], ["C", "2a", 0.3328, 0.7447, 0.5186], ["C", "2a", 0.4499, 0.6652, 0.3363], ["C", "2a", 0.4714, 0.7553, 0.4559], ["H", "2a", 0.0241, 0.311, 0.0767], ["H", "2a", 0.0175, 0.4827, 0.2931], ["H", "2a", 0.2087, 0.3605, 0.9189], ["H", "2a", 0.2634, 0.1339, 0.3462], ["H", "2a", 0.2719, 0.4986, 0.1841], ["H", "2a", 0.3488, 0.8147, 0.6117], ["H", "2a", 0.4442, 0.0906, 0.189], ["H", "2a", 0.4048, 0.3377, 0.5016], ["H", "2a", 0.4412, 0.1742, 0.7118], ["O", "2a", 0.2594, 0.4614, 0.711], ["N", "2a", 0.4085, 0.89, 0.8814], ["S", "2a", 0.0125, 0.1365, 0.4665]], "relaxed_in": "r²SCAN+rVV10", "starting_structure": "a measured one from the Crystallography Open Database"}, "ground_state": {"method": "r²SCAN+rVV10", "program": "dft", "energy_above_hull_meV_per_atom": 245, "magnetic_order": "none"}, "notes_on_the_results": {"notes": ["Electrons, whose edge lies at the zone-boundary point k = (0.5, 0, −0.5): 7.47 mₑ along a, 9.80 along b and 66 normal to the ab plane, with a harmonic mean of 11.9. Their density-of-states mass, with all bands and valleys, is 7.12 mₑ. At the edge's own wavevector, the next band lies 0.12 eV higher. Among the states within 0.1 eV of the edge, that vertical distance falls to zero.", "Holes, whose edge lies at Γ: 8.19 mₑ along b, 14.7 at 3° from a and 160 at 3° from the normal to the ab plane, with a harmonic mean of 15.3. Their density-of-states mass, with all bands and valleys, is 9.23 mₑ. At the edge's own wavevector, the next band lies 0.11 eV lower. Among the states within 0.1 eV of the edge, that vertical distance falls to zero.", "The remaining notes are on the crystal's structure and ground state.", "Its volume ends 8% smaller and its cell's b ends 7% shorter than in the measured structure from which it began. The calculation leaves out thermal and zero-point expansion."], "on_the_method": {"known_error": "We have no test on crystals of molecules or on bands as narrow as its electrons' and holes', whose masses depend strongly on the functional, and whose real carriers often hop as small polarons."}}, "run_times": {"this_property": ["r²SCAN+rVV10 single point with band energies, 4 runs (52 atoms, 18 k-points): from 15 s (bands at 33 k-points) to 77 s (bands at 320 k-points) on 16 vCPUs (AMD EPYC), summing to 3.2 min.", "BoltzTraP2, band interpolation and Boltzmann transport (52 atoms, 6 bands, 171 irreducible k-points): 2 s on 4 vCPUs (Intel Xeon).", "Together these used 52 vCPU-minutes."]}}